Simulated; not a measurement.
{"formula": "La2MgRh3Sn4", "space_group": "P-4m2", "property": "Bader charges", "method": {"name": "r²SCAN, with Bader's analysis of the density", "program": "our DFT code", "known_error": "In our tests on over 100 crystals, our DFT code's and VASP's mean charges of an element differed by 0.01 e in the median, and by about 0.3 e at most, in perchlorates, where our DFT code's match a calculation with all the electrons."}, "notes": ["Sites are numbered by element in the order of the structure's list, and are given only where an element's atoms differ by 0.05 e or more.", "A Bader charge is not an oxidation state: in a salt it's usually smaller, and in an alloy it also counts how the atoms share the space.", "Our own script averages the atoms' charges, and gives any maximum of the density on a bond between two like atoms of a non-metal or metalloid to those atoms.", "Electrons between the atoms, as in an electride, count as an atom's unless the density has a maximum there.", "The values leave out spin–orbit coupling."], "structure": {"cell": {"a": 4.514, "c": 11.172}, "sites": [["La", "2g", 0, 0.5, 0.2597], ["Mg", "1a", 0, 0, 0], ["Rh", "1b", 0.5, 0.5, 0], ["Rh", "2g", 0, 0.5, 0.6239], ["Sn", "1c", 0.5, 0.5, 0.5], ["Sn", "1d", 0, 0, 0.5], ["Sn", "2g", 0, 0.5, 0.8568]], "relaxed_in": "r²SCAN", "starting_structure": "a calculated one from the Alexandria database"}, "values": {"mean_charges_e": {"La": 1.56, "Mg": 1.51, "Rh": -1.16, "Sn": -0.29}, "charges_of_unlike_sites_e": {"Rh1": -1.12, "Rh2": -1.18, "Sn1": 0.23, "Sn2": 0.24, "Sn3": -0.81}, "mean_basin_volumes_Å3": {"La": 23.4, "Mg": 6.7, "Rh": 24.2, "Sn": 25.3}}, "ground_state": {"method": "r²SCAN", "program": "our DFT code", "energy_above_hull_meV_per_atom": 63, "magnetic_order": "none"}, "run_times": {"this_property": ["Our DFT code, r²SCAN single point with Bader charges (10 atoms, 384 k-points): 23 s on 4 vCPUs (AMD EPYC)."]}}